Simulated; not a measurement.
{"formula": "Ba3Ag3InTe6", "space_group": "Cmc2_1", "property": "effective masses", "method": {"name": "r²SCAN+rVV10 without spin–orbit coupling or phonons, as the bare bands' conductivity masses, averaged over each edge's carriers at 300 K", "program": "The DFT code and BoltzTraP2 26.3.1", "known_error": "In our tests against HSE06 with spin–orbit coupling, r²SCAN's mean masses were 8% off for the electrons of 12 semiconductors and 13% off for the holes of nine, which were mostly too light."}, "notes": ["A carrier's mass is the harmonic mean over directions.", "The distance to the next band is the least at one k-point, among the states within 0.1 eV of the edge.", "Spin–orbit coupling on its heavy atoms can change the masses markedly.", "The remaining notes are on the crystal's structure and ground state.", "r²SCAN+rVV10 puts Cu's and Ag's filled d levels too high, so such a compound's gap is typically 0.6 to 1.1 eV too narrow, and can close.", "With spin–orbit coupling a gap in r²SCAN+rVV10 is usually too narrow, so it needn't be nearer the real one than the gap without."], "caution": "The crystal's structure or ground state is in some doubt; see the notes after the results.", "values": {"electron_mass_mₑ": 0.25, "electron_masses_by_direction_mₑ": {"along a": 0.14, "along b": 0.39, "along c": 0.47}, "electron_density_of_states_mass_mₑ": 0.26, "effective_density_of_conduction_states_at_300_K_per_cm3": 3.3e+18, "conduction_bottom_at": "Γ", "distance_to_the_next_conduction_band_eV": 0.21, "hole_mass_mₑ": 0.54, "hole_masses_by_direction_mₑ": {"along a": 0.22, "along c": 1.1, "along b": 5.5}, "hole_density_of_states_mass_mₑ": 0.79, "effective_density_of_valence_states_at_300_K_per_cm3": 1.8e+19, "valence_top_at": "Γ", "distance_to_the_next_valence_band_eV": 0.09}, "structure": {"cell": {"a": 4.578, "b": 28.007, "c": 13.353}, "sites": [["Ag", "4a", 0, 0.1757, 0], ["Ag", "4a", 0, 0.2692, 0.1817], ["Ag", "4a", 0, 0.2834, 0.6102], ["Ba", "4a", 0, 0.2971, 0.9037], ["Ba", "4a", 0, 0.3996, 0.2245], ["Ba", "4a", 0, 0.4206, 0.6186], ["In", "4a", 0, 0.0216, 0.4569], ["Te", "4a", 0, 0.0123, 0.6641], ["Te", "4a", 0, 0.0771, 0.9171], ["Te", "4a", 0, 0.1667, 0.2121], ["Te", "4a", 0, 0.1801, 0.6035], ["Te", "4a", 0, 0.2986, 0.3914], ["Te", "4a", 0, 0.4264, 0.8929]], "relaxed_in": "r²SCAN+rVV10", "starting_structure": "a calculated one from the Open Quantum Materials Database"}, "ground_state": {"method": "r²SCAN+rVV10", "program": "dft", "energy_above_hull_meV_per_atom": 0, "magnetic_order": "none"}, "notes_on_the_results": {"notes": ["The remaining notes are on the crystal's structure and ground state.", "The ground state's band edges weren't searched for again with spin–orbit coupling, so its gap with that may be too wide."]}, "run_times": {"this_property": ["r²SCAN+rVV10 single point with band energies, 6 runs (26 atoms, 40 k-points): from 41 s (bands at 20 k-points) to 5.6 min (bands at 320 k-points) on 16 vCPUs (AMD EPYC), summing to 18 min.", "BoltzTraP2, band interpolation and Boltzmann transport (26 atoms, 7 bands, 300 irreducible k-points): 9 s on 4 vCPUs (AMD EPYC).", "Together these used 4.9 vCPU-hours."]}}